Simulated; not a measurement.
{"formula": "ScSiSe3", "space_group": "R-3", "property": "point defect", "of": {"defect": "O on Se's site"}, "method": {"name": "r²SCAN+rVV10 supercell at one k-point, searched from several starting structures in PBEsol, corrected for its size, and set against HSE06's band edges", "program": "VASP 6.6.1, with our DFT code for the band edges and the permittivity, and pydefect 0.10.1 for the correction", "known_error": "This sort of defect wasn't checked systematically, but donors' levels deeper than 0.1 eV were 0.4 eV from measured ones on average, and anion vacancies' 0.6 eV; formation energies were 0.5 eV off for Schottky and Frenkel pairs, nearly all in halides, and a like calculation of neutral oxygen vacancies was 0.8 eV off."}, "notes": ["Charges from +2 to −2 were calculated, in a supercell of 50 atoms whose images lie 10.0 Å apart. There, at one mean-value k-point, away from Γ, VASP relaxed 18 defect structures with PBEsol, and then, with r²SCAN+rVV10, the best at each charge that the defect held. A relaxation stops, often at its first step in the second functional, once it is predicted to gain under 4 meV more in the first or 8 meV in the second, and that gain is counted. One that runs out of steps may have up to 50 meV left. The size correction (after Kumagai and Oba) uses a static permittivity of 5.7 to 14.7 by axis.", "An electron that might trap itself beside it wasn't sought. Only the nearest neighbours are listed, so longer bonds may be left out.", "The remaining notes are on the crystal's structure and ground state.", "The gap in r²SCAN+rVV10 is typically 20 to 30% too narrow, by our tests."], "caution": "Some of these results are doubtful; see the notes after them.", "structure": {"cell": {"a": 6.492, "c": 19.977}, "sites": [["Sc", "6c", 0, 0, 0.1664], ["Si", "6c", 0, 0, 0.4437], ["Se", "18f", -0.0004, 0.34, 0.5857]], "relaxed_in": "r²SCAN+rVV10", "starting_structure": "a guess, made by putting other elements into another crystal's structure, and relaxing or resizing it with learned potentials"}, "values": {"stable_charges": null, "transition_levels": null, "formation_energy_with_fermi_level_at_valence_band_top_eV": null, "formation_energy_with_fermi_level_in_mid_gap_eV": null}, "ground_state": {"method": "r²SCAN+rVV10", "program": "our DFT code", "energy_above_hull_meV_per_atom": 0, "magnetic_order": "none"}, "notes_on_the_results": {"notes": ["The band edges are HSE06's, by our DFT code, 2.0 eV apart. Aligned by the mean electrostatic potential, HSE06's valence-band top lies 0.28 eV below r²SCAN+rVV10's, and its conduction-band bottom 0.29 eV above r²SCAN+rVV10's, whose gap is 1.47 eV with the supercell's settings. Unless it is said below, a deep level stays put while those edges move, so its depth changes by that edge's shift.", "The defect's levels aren't settled, since the search for a trapped hole found only one that has at most a quarter of its orbital on any one atom, and whose depth this method can't give.", "What follows is what came out all the same, and none of it is settled. As the Fermi level rises through the gap, the defect's charge goes from +2 to 0. (+2/0) isn't settled: at a charge of +1, its electron might trap itself in so polar a crystal, and no distortion that would trap it was calculated. Whatever that state's energy, the charges +2 and 0 cross 0.24 eV above the valence-band top and 1.79 eV below the conduction-band bottom. The charge of 0 may not be stable at all, since the state at a charge of +1 may lie lower.", "At a charge of 0, it has 1 Si at 1.70 Å and 2 Sc at 2.18 Å, where Se had 1 Si at 2.29 Å and 2 Sc at 2.74 Å, and lies 0.9 Å off the site. At a charge of +2, it has 2 Si at 1.68 Å, where Se had 1 Si at 2.29 Å and 2 Sc at 2.74 Å (of which 2 Sc are now 3.24 to 3.28 Å away), and lies 1.8 Å off the site, and one Se atom has moved 0.7 Å towards the defect's site.", "Formation energy, not settled: 1.50 eV with the Fermi level in mid-gap (1.02 eV at the valence-band top and 1.50 eV at the conduction-band bottom), under the conditions of growth that favour the defect most, with chemical potentials, counted from the elements at 0 K, of −4.58 eV for O and −0.76 eV for Se, in equilibrium with elemental Si, solid Sc₂Se₃ from the Materials Project and solid SiO₂ from the Materials Project.", "These further numbers aren't settled. A state at a charge of +1 isn't counted, since a carrier might trap itself more deeply. If it is counted, then by r²SCAN+rVV10's own states, at +2, +1, 0 and −2, the metastable (+2/+1) lies 0.26 eV above the valence-band top. At a charge of +1 the search for a trapped hole found one that is bound by 0.32 eV, but only 13% of it lies on its leading atom. The distortion that traps the hole costs 0.36 eV, so that its light would peak at 1.35 eV."]}, "run_times": {"this_property": ["Our DFT code, r²SCAN single point, 2 runs (10 atoms): 7 s (50 k-points) and 13 s (196 k-points) on 4 vCPUs (AMD EPYC).", "Our DFT code, r²SCAN single point with band energies, 4 runs (10 atoms): from 7 s (98 k-points, bands at 4 k-points) to 16 s (50 k-points, bands at 65 k-points) on 4 vCPUs (AMD EPYC), summing to 48 s.", "Our DFT code, HSE06 single point with band energies (10 atoms, 81 k-points, bands at 3 k-points): 13 min on 16 vCPUs (AMD EPYC).", "Our DFT code, r²SCAN DFPT Γ-point phonons, permittivity and Born charges with their ground state (10 atoms, 81 k-points, further k-points of its own for the field's response): 57 s on 16 vCPUs (AMD EPYC).", "pydefect, finite-size charge corrections, 45 runs: 2 to 8 s each on 4 vCPUs, summing to 3.4 min.", "Its runs, timed or not, include those on the perfect crystal, and any on an element, but not those behind its hull of competing phases."]}}